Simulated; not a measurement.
{"formula": "Ru3Sn2S2", "space_group": "R-3m", "property": "band gap", "method": {"name": "HSE06, without phonons or spin–orbit coupling", "program": "dft", "known_error": "In our tests HSE06 left no gap in two magnets that are measured to have one of about 1 eV or more."}, "notes": ["The calculation keeps the crystal's symmetry, so it could miss a gap that needs orbitals or charges to order, or atoms to pair.", "Spin–orbit coupling, which is left out, can open a gap in a partly filled 4d or 5d shell.", "An atomic sphere holds only a third to three quarters of a 4d or 5d ion's spin.", "The remaining notes are on the crystal's structure and ground state.", "The magnetic orders were compared without spin–orbit coupling, which is strong on Ru, and can change which is lowest.", "r²SCAN can give a metal moments that are too large, or that the real one lacks, and can choose the wrong order."], "caution": "The crystal's structure or ground state is in some doubt; see the notes after the results.", "values": {"band_gap_eV": 0.0, "sizes_of_the_largest_moments_within_atomic_spheres_μB": {"Ru": 0.53}}, "structure": {"cell": {"a": 5.633, "c": 13.455}, "sites": [["Ru", "9d", 0.5, 0, 0.5], ["Sn", "3a", 0, 0, 0], ["Sn", "3b", 0, 0, 0.5], ["S", "6c", 0, 0, 0.2886]], "relaxed_in": "r²SCAN", "starting_structure": "a calculated one from the Alexandria database"}, "ground_state": {"method": "r²SCAN", "program": "dft", "energy_above_hull_meV_per_atom": 78, "band_gap_eV": 0.0, "band_gap_with_spin_orbit_eV": 0.0, "magnetic_order": "antiferromagnetic", "kind_of_order_is_decided_in_this_method": false}, "notes_on_the_results": {"notes": ["The remaining notes are on the crystal's structure and ground state.", "The magnetic order is undecided, since the lowest states are too close to rank with confidence."]}, "run_times": {"this_property": ["HSE06 single point with band energies, 2 runs (14 atoms, 64 k-points, bands at 7 k-points, spin-polarised): 81 to 87 s each on 16 vCPUs (AMD EPYC).", "PBEsol+U single point, 3 runs (14 atoms, 16 k-points, spin-polarised): 7 to 36 s each on 4 vCPUs (AMD EPYC), summing to 52 s.", "PBEsol+U search for the lowest filling of the orbitals (14 atoms, 16 k-points, spin-polarised, light settings): 6.3 min on 4 vCPUs (AMD EPYC).", "Together these used 73 vCPU-minutes."]}}